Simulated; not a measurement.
{"formula": "Ba2Ge5N8", "space_group": "Pmn2_1", "property": "relaxed structure and formation energy", "method": {"name": "r²SCAN", "program": "dft", "known_error": "On compounds other than oxides and halides in our tests, it missed measured formation enthalpies by 0.06 eV per atom and volumes by 1.6% on average. Its competing phases and elements may have used any of our builds. Put on one zero, their energies agreed within 0.13 meV per atom in nine of ten, but about one magnetic run in fifty ended in another state."}, "notes": ["A learned potential took the relaxation's first steps, and DFT finished it. No distortion of lower symmetry was looked for, except any that an order of spins or orbitals brings, so the crystal may be unstable against one.", "The hull is built from a list of measured and predicted phases of these elements, in the same method. Most of those were relaxed by a learned potential and then loosely by DFT, which in a few left the potential's cell as it was.", "A label such as Ba1 counts that element's sites, in the structure's order.", "The formation energy is relative to bcc Ba, diamond Ge and N₂ molecules.", "Our list of phases has no other structure of this formula, so none was compared.", "The gap in r²SCAN is typically 20 to 30% too narrow, by our tests."], "values": {"formation_energy_eV_per_atom": -0.498, "energy_above_hull_meV_per_atom": 0, "cohesive_energy_eV_per_atom": 4.62, "band_gap_eV": 2.55, "gap_is_direct": true, "least_direct_gap_eV": 2.55, "density_g_per_cm3": 5.74, "volume_Å3_per_atom": 14.47, "magnetic_order": "none", "dimensions_of_bonding": 3, "is_polar": true, "nearest_neighbours_Å": {"Ge–N": 1.78, "Ba–N": 2.65}, "neighbours": {"Ba1": "10 N at 2.65 to 3.38 Å and 1 Ge at 3.32 Å", "Ba2": "8 N at 2.70 to 3.36 Å [2 more N at 3.65 Å]", "Ge1, Ge2, Ge3 and Ge4": "4 N at 1.78 to 1.89 Å [GeN₄ tetrahedron, angles 103 to 123°]", "N1 and N2": "3 Ge at 1.85 to 1.89 Å and 1 Ba at 3.03 to 3.37 Å", "N3 and N4": "2 Ge at 1.78 to 1.85 Å (134 to 139° apart) and 3 Ba (1 at 2.65 to 2.70 and 2 at 3.06 Å)", "N5": "2 Ge at 1.80 and 1.84 Å (123° apart) and 3 Ba (1 at 2.75, 1 at 2.87 and 1 at 3.38 Å)", "N6": "3 Ge (1 at 1.88 and 2 at 1.89 Å) and 2 Ba at 3.14 and 3.36 Å"}, "shortest_distances_of_other_pairs_Å": {"Ge–Ge": 3.0, "Ba–Ba": 3.62}, "lowest_mixture_of_other_formulas": [{"formula": "BaGe6N8", "space_group": "Imm2", "share_of_atoms": 0.6, "formation_energy_eV_per_atom": -0.357, "structure_is_by_analogy": true}, {"formula": "BaGeN2", "space_group": "Cmce", "share_of_atoms": 0.373, "formation_energy_eV_per_atom": -0.687, "structure_is_by_analogy": true}, {"formula": "N2", "space_group": "Pa-3", "share_of_atoms": 0.027, "formation_energy_eV_per_atom": -0.016, "structure_is_from": "the Materials Project"}], "energy_above_that_mixture_meV_per_atom": -27}, "structure": {"cell": {"a": 6.069, "b": 7.225, "c": 9.898}, "sites": [["Ba", "2a", 0, 0.1204, 0], ["Ba", "2a", 0, 0.1376, 0.3655], ["Ge", "2a", 0, 0.5821, 0.907], ["Ge", "2a", 0, 0.6001, 0.4687], ["Ge", "2a", 0, 0.9463, 0.6901], ["Ge", "4b", 0.2472, 0.6671, 0.1862], ["N", "2a", 0, 0.4135, 0.5964], ["N", "2a", 0, 0.5679, 0.0975], ["N", "2a", 0, 0.8162, 0.8509], ["N", "2a", 0, 0.8343, 0.5243], ["N", "4b", 0.2464, 0.9156, 0.1975], ["N", "4b", 0.2479, 0.5538, 0.358]], "relaxed_in": "r²SCAN", "before_relaxation": {"source": "a guess, made by putting other elements into another crystal's structure, and relaxing or resizing it with learned potentials", "space_group": "Pmn2_1", "cell": {"a": 6.067, "b": 7.229, "c": 9.896}, "sites": [["Ba", "2a", 0, 0.1193, 0], ["Ba", "2a", 0, 0.1373, 0.3682], ["Ge", "2a", 0, 0.5813, 0.9083], ["Ge", "2a", 0, 0.6004, 0.469], ["Ge", "2a", 0, 0.9445, 0.6907], ["Ge", "4b", 0.248, 0.6686, 0.187], ["N", "2a", 0, 0.4135, 0.5969], ["N", "2a", 0, 0.571, 0.0986], ["N", "2a", 0, 0.8151, 0.8512], ["N", "2a", 0, 0.8343, 0.5248], ["N", "4b", 0.2469, 0.9173, 0.1978], ["N", "4b", 0.2489, 0.5556, 0.3591]]}}, "notes_on_the_results": {"notes": ["Through its 10 N, Ba1 shares faces with 2 Ba and 2 Ge, edges with 1 Ba and 6 Ge, and corners with 8 Ba and 5 Ge. Through its 8 N, Ba2 shares faces with 2 Ba and 1 Ge, edges with 1 Ba and 4 Ge, and corners with 4 Ba and 8 Ge. Through their 4 N, Ge1 and Ge2 each share a face with 1 Ba, edges with 2 Ba, and corners with 1 Ba and 7 Ge (Ge–N–Ge 116 to 139°). Through its 4 N, Ge3 shares a face with 1 Ba, edges with 4 Ba, and corners with 1 Ba and 4 Ge (Ge–N–Ge 123 to 139°). Through its 4 N, Ge4 shares an edge with 1 Ba, and corners with 5 Ba and 7 Ge (Ge–N–Ge 106 to 124°).", "The relaxed crystal is itself among the listed phases, one built by analogy with a form of Ba₂Si₅N₈.", "No moments survive from a start with parallel spins.", "The band gap is direct, at Γ. The valence bands are as high at a point near k = (0, 0.19, 0), to within 0.01 eV. Here k is in the reciprocal axes of the conventional cell."]}, "run_times": {"relaxation_and_ground_state": ["The learned potential PET-MAD, first guess at the structure, which DFT may not use (30 atoms): 12 s on 4 vCPUs (Intel Xeon).", "r²SCAN single point (30 atoms, 24 k-points, spin-polarised): 49 s on 4 vCPUs (AMD EPYC).", "r²SCAN single point (30 atoms, 90 k-points): 22 s on 16 vCPUs (AMD EPYC).", "r²SCAN relaxation (30 atoms, 24 k-points, 6 steps): 24 s on 16 vCPUs (AMD EPYC).", "r²SCAN single point with band energies, 2 runs (30 atoms, 24 k-points): 19 s (bands at 18 k-points) and 33 s (bands at 58 k-points) on 16 vCPUs (AMD EPYC).", "Together these used 30 vCPU-minutes."]}}